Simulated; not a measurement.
{"formula": "CeZnAsO", "space_group": "P4/nmm", "property": "plasma frequency and Fermi velocity", "method": {"name": "r²SCAN", "program": "The DFT code and BoltzTraP2 26.3.1", "known_error": "In our tests on 28 metals, its plasma frequencies missed the measured ones by 13% in the median and were mostly too high, most of all in the magnets Fe and FeSn, at 1.7 and 2.6 times the measured."}, "notes": ["BoltzTraP2 interpolated the bands from 961 irreducible k-points. The sums over the Fermi surface are at 300 K, without spin–orbit coupling, averaged over magnetic domains. The plasma frequency is Drude's, unscreened. All electrons are taken to have one mean free path λ, which isn't calculated. Correlations that make electrons heavier are left out.", "These are the figures of the magnetic order that is given, and can change much with that order.", "Where Ce's 4f states lie at the Fermi level, their correlation can make the real velocity and plasma frequency far lower.", "The remaining notes are on the crystal's structure and ground state.", "r²SCAN leaves the 4f electron of trivalent Ce at the Fermi level, which can make an insulator a metal. A partly filled 4f shell has several states in r²SCAN, and a calculation can end in one that is up to 0.1 eV per atom above the lowest.", "r²SCAN can give a metal moments that are too large, or that the real one lacks, and can choose the wrong order."], "caution": "Some of these results are doubtful; see the notes after them.", "structure": {"origin_choice": 2, "cell": {"a": 4.052, "c": 9.028}, "sites": [["Ce", "2c", 0.25, 0.25, 0.3668], ["Zn", "2a", 0.75, 0.25, 0], ["As", "2c", 0.25, 0.25, 0.8281], ["O", "2b", 0.75, 0.25, 0.5]], "relaxed_in": "r²SCAN", "starting_structure": "a calculated one from the Open Quantum Materials Database"}, "values": {"plasma_frequency_eV": 0.36, "rms_fermi_velocity_1e5_m_per_s": 1.33, "resistivity_times_mean_free_path_1e-16_ohm_m2": 698, "lowest_plasma_frequency_eV": 0.16, "highest_plasma_frequency_eV": 0.42, "resistivity_times_mean_free_path_along_best_axis_1e-16_ohm_m2": 525, "resistivity_times_mean_free_path_along_worst_axis_1e-16_ohm_m2": null, "spin_polarisation_of_current_percent": 54}, "ground_state": {"method": "r²SCAN", "program": "dft", "energy_above_hull_meV_per_atom": 0, "magnetic_order": "ferromagnetic", "kind_of_order_is_decided_in_this_method": false}, "notes_on_the_results": {"notes": ["The plasma frequency is 0.42 eV in the ab plane and 0.16 along c, with a root mean square of 0.36.", "The resistivity times λ is 525 × 10⁻¹⁶ Ω m² in the ab plane and 2000 along c, with a harmonic mean of 698. A product of over 999 isn't given as a value, since it is only rough, and the k-mesh's noise can make it far too low.", "The mean plasma frequency is 0.31 eV for the majority spin and 0.17 eV for the minority spin, which add in squares. In these sums the two spins have 0.05 and 0.00 states per eV and atom. With one relaxation time, the current's spin polarisation is 54%, in favour of the majority spin.", "A plasma frequency under 0.2 eV may be mostly the k-mesh's noise.", "In this method it has few carriers, whose number rests on a slight overlap of the bands, so these figures are only rough.", "The remaining notes are on the crystal's structure and ground state.", "The magnetic order is undecided, since the lowest states are too close to rank with confidence.", "A distortion to a lower symmetry shifts atoms by up to 0.02 Å, which is averaged out in the structure that is given.", "The ground state's bands, in r²SCAN, touch or overlap only slightly, and that functional can close a real gap."]}, "run_times": {"this_property": ["r²SCAN single point with band energies, 5 runs (8 atoms, 576 k-points, spin-polarised): from 2.4 min (bands at 369 k-points) to 6.3 min (bands at 320 k-points) on 16 vCPUs, summing to 26 min.", "BoltzTraP2, band interpolation and Boltzmann transport, 3 runs (8 atoms, 5 bands): from 2 s (140 irreducible k-points) to 6 s (961 irreducible k-points) on 4 vCPUs (AMD EPYC), summing to 11 s.", "Together these used 6.8 vCPU-hours."]}}